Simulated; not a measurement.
{"series": "Ions by the loss of Cl from HfClX, in the gas", "what_changes": "the ligand X", "about": "These values are gathered from the members' own records, and the series may have further members that aren't given here. A pair of members is compared in the methods that have both. The methods disagree on it if two put it in opposite orders, each by more than any stated margin, and it's otherwise too close to tell if one is within that margin. Signs are counted likewise. A percentage is null where the mean size is within the margin. Agreement between methods doesn't show that they're right.", "quantities": [{"quantity": "the threshold at 0 K of dissociative attachment, with the electron on what is lost, in eV", "methods_and_checks": ["A threshold is the least energy that an electron has to bring for the parts at rest, with no barrier or resonance calculated, and a negative one means that the step gives out energy. Single points in PySCF, in a triple-zeta basis with diffuse functions (quadruple zeta for CCSD(T)), on ωB97X-D3(BJ) structures, with a shared spin–orbit shift and, unless the value is vertical, zero-point energy. A member may never have been made. Each ion has the lowest form that any start reached. Other isomers weren't searched for, and may lie lower. Thresholds of attachment aren't checked against measurements."], "members": [{"member": "e⁻ + HfCpCl → HfCp + Cl⁻ (X = Cp)", "note": "The methods disagree on the spin of HfCpCl: the triplet is lower in r²SCAN-D4, by up to 0.03 eV. The relaxed HfCpCl is taken as the singlet in every method. In ωB97M-V, HfCpCl is a mixture of spins (⟨S²⟩ is 0.45, against 0.00 for a pure singlet), and no energy is corrected for that. Its own record has more doubts.", "ωB97M-V": 1.92, "PBE0-D3(BJ)": 1.95, "r²SCAN-D4": 2.01, "B2GP-PLYP-D3(BJ)": 2.01, "CCSD(T)": 1.8}, {"member": "e⁻ + HfHCl → HfH + Cl⁻ (X = H)", "note": "In ωB97M-V, HfHCl is a mixture of spins (⟨S²⟩ is 0.26, against 0.00 for a pure singlet), and no energy is corrected for that.", "ωB97M-V": 1.61, "PBE0-D3(BJ)": 1.73, "r²SCAN-D4": 1.75, "B2GP-PLYP-D3(BJ)": 1.7, "CCSD(T)": 1.6}, {"member": "e⁻ + HfMeCl → HfMe + Cl⁻ (X = Me)", "note": "In the reference determinant of CCSD(T), HfMeCl is a mixture of spins (⟨S²⟩ is 0.49, against 0.00 for a pure singlet), which makes CCSD(T) less sure.", "ωB97M-V": 1.59, "PBE0-D3(BJ)": 1.68, "r²SCAN-D4": 1.75, "B2GP-PLYP-D3(BJ)": 1.7, "CCSD(T)": 1.61}, {"member": "e⁻ + HfEtCl → HfEt + Cl⁻ (X = Et)", "ωB97M-V": 1.68, "PBE0-D3(BJ)": 1.68, "r²SCAN-D4": 1.83, "B2GP-PLYP-D3(BJ)": 1.79, "CCSD(T)": 1.78}, {"member": "e⁻ + HfFCl → HfF + Cl⁻ (X = F)", "note": "In the reference determinant of CCSD(T), HfFCl is a mixture of spins (⟨S²⟩ is 0.48, against 0.00 for a pure singlet), which makes CCSD(T) less sure.", "ωB97M-V": 1.43, "PBE0-D3(BJ)": 1.52, "r²SCAN-D4": 1.63, "B2GP-PLYP-D3(BJ)": 1.55, "CCSD(T)": 1.45}, {"member": "e⁻ + HfCl2 → HfCl + Cl⁻ (X = Cl)", "note": "In the reference determinant of CCSD(T), HfCl2 is a mixture of spins (⟨S²⟩ is 0.51, against 0.00 for a pure singlet), which makes CCSD(T) and B2GP-PLYP-D3(BJ) less sure. In the reference determinant of B2GP-PLYP-D3(BJ), HfCl is a mixture of spins (⟨S²⟩ is 0.90, against 0.75 for a pure doublet), which makes B2GP-PLYP-D3(BJ) less sure.", "ωB97M-V": 1.67, "PBE0-D3(BJ)": 1.73, "r²SCAN-D4": 1.83, "B2GP-PLYP-D3(BJ)": 1.73, "CCSD(T)": 1.63}, {"member": "e⁻ + HfClBr → HfBr + Cl⁻ (X = Br)", "note": "In ωB97M-V, HfClBr is a mixture of spins (⟨S²⟩ is 0.17, against 0.00 for a pure singlet), and no energy is corrected for that. In the reference determinant of B2GP-PLYP-D3(BJ), HfBr is a mixture of spins (⟨S²⟩ is 0.94, against 0.75 for a pure doublet), which makes B2GP-PLYP-D3(BJ) less sure.", "ωB97M-V": 1.71, "PBE0-D3(BJ)": 1.77, "r²SCAN-D4": 1.86, "B2GP-PLYP-D3(BJ)": 1.77, "CCSD(T)": 1.67}, {"member": "e⁻ + HfCl(NH2) → Hf(NH2) + Cl⁻ (X = NH2, amido)", "ωB97M-V": 1.63, "PBE0-D3(BJ)": 1.68, "r²SCAN-D4": 1.74, "B2GP-PLYP-D3(BJ)": 1.75, "CCSD(T)": 1.71}, {"member": "e⁻ + HfCl(NMe2) → Hf(NMe2) + Cl⁻ (X = NMe2, dimethylamido)", "ωB97M-V": 1.65, "PBE0-D3(BJ)": 1.65, "r²SCAN-D4": 1.77, "B2GP-PLYP-D3(BJ)": 1.78, "CCSD(T)": 1.75}, {"member": "e⁻ + HfCl(OH) → Hf(OH) + Cl⁻ (X = OH, hydroxo)", "ωB97M-V": 1.62, "PBE0-D3(BJ)": 1.57, "r²SCAN-D4": 1.7, "B2GP-PLYP-D3(BJ)": 1.73, "CCSD(T)": 1.67}, {"member": "e⁻ + HfCl(OMe) → Hf(OMe) + Cl⁻ (X = OMe, methoxo)", "ωB97M-V": 1.66, "PBE0-D3(BJ)": 1.6, "r²SCAN-D4": 1.7, "B2GP-PLYP-D3(BJ)": 1.78, "CCSD(T)": 1.71}, {"member": "e⁻ + HfCl(OEt) → Hf(OEt) + Cl⁻ (X = OEt, ethoxo)", "ωB97M-V": 1.67, "PBE0-D3(BJ)": 1.62, "r²SCAN-D4": 1.71, "B2GP-PLYP-D3(BJ)": 1.79, "CCSD(T)": 1.72}], "agreement": {"margin": 0.05, "all methods": {"on_each_member's_sign": {"agree": 12, "disagree": 0}, "on_each_pair's_order": {"agree": 20, "disagree": 13, "too_close_to_tell": 33}}, "PBE0-D3(BJ) against ωB97M-V": {"on_each_member's_sign": {"agree": 12, "disagree": 0}, "on_each_pair's_order": {"agree": 25, "disagree": 3, "too_close_to_tell": 38}, "mean_difference": 0.0283, "mean_absolute_difference_as_percent_of_the_mean_size": 3.3, "mean_absolute_difference_in_changes_between_members_as_percent_of_their_mean_size": 64.3}, "r²SCAN-D4 against ωB97M-V": {"on_each_member's_sign": {"agree": 12, "disagree": 0}, "on_each_pair's_order": {"agree": 31, "disagree": 0, "too_close_to_tell": 35}, "mean_difference": 0.12, "mean_absolute_difference_as_percent_of_the_mean_size": 7.3, "mean_absolute_difference_in_changes_between_members_as_percent_of_their_mean_size": 52.3}, "B2GP-PLYP-D3(BJ) against ωB97M-V": {"on_each_member's_sign": {"agree": 12, "disagree": 0}, "on_each_pair's_order": {"agree": 30, "disagree": 0, "too_close_to_tell": 36}, "mean_difference": 0.103, "mean_absolute_difference_as_percent_of_the_mean_size": 6.2, "mean_absolute_difference_in_changes_between_members_as_percent_of_their_mean_size": 23.2}, "CCSD(T) against ωB97M-V": {"on_each_member's_sign": {"agree": 12, "disagree": 0}, "on_each_pair's_order": {"agree": 28, "disagree": 1, "too_close_to_tell": 37}, "mean_difference": 0.0217, "mean_absolute_difference_as_percent_of_the_mean_size": 3.4, "mean_absolute_difference_in_changes_between_members_as_percent_of_their_mean_size": 67.3}}}, {"quantity": "the threshold at 0 K of dissociative ionisation, in eV", "methods_and_checks": ["A threshold is the least energy that an electron has to bring for the parts at rest, with no barrier or resonance calculated, and a negative one means that the step gives out energy. Single points in PySCF, in a triple-zeta basis with diffuse functions (quadruple zeta for CCSD(T)), on ωB97X-D3(BJ) structures, with a shared spin–orbit shift and, unless the value is vertical, zero-point energy. A member may never have been made. Each ion has the lowest form that any start reached. Other isomers weren't searched for, and may lie lower. The check that follows covers only the members that are marked as within it. On 16 measured thresholds of dissociative ionisation (of halomethanes, three hydrides and three carbonyls), ωB97M-V is off by a mean of 0.25 eV (2.1%), which passes the limit of 3% that was set beforehand, as do its trends."], "members": [{"member": "e⁻ + HfCpCl → HfCp⁺ + Cl + 2 e⁻ (X = Cp)", "note": "The methods disagree on the spin of HfCpCl: the triplet is lower in r²SCAN-D4, by up to 0.03 eV. The relaxed HfCpCl is taken as the singlet in every method. The methods disagree on the spin of HfCp⁺: the triplet is lower in PBE0-D3(BJ) and r²SCAN-D4, by up to 0.08 eV. The relaxed HfCp⁺ is taken as the singlet in every method. Its own record has more doubts.", "ωB97M-V": 11.48, "PBE0-D3(BJ)": 11.37, "r²SCAN-D4": 11.48, "B2GP-PLYP-D3(BJ)": 11.45, "CCSD(T)": 11.48}, {"member": "e⁻ + HfHCl → HfH⁺ + Cl + 2 e⁻ (X = H)", "note": "In ωB97M-V, HfHCl is a mixture of spins (⟨S²⟩ is 0.26, against 0.00 for a pure singlet), and no energy is corrected for that. In ωB97M-V, HfH⁺ is a mixture of spins (⟨S²⟩ is 0.50, against 0.00 for a pure singlet), and no energy is corrected for that.", "ωB97M-V": 11.97, "PBE0-D3(BJ)": 12.0, "r²SCAN-D4": 12.1, "B2GP-PLYP-D3(BJ)": 11.96, "CCSD(T)": 11.98}, {"member": "e⁻ + HfMeCl → HfMe⁺ + Cl + 2 e⁻ (X = Me)", "note": "In the reference determinant of CCSD(T), HfMeCl is a mixture of spins (⟨S²⟩ is 0.49, against 0.00 for a pure singlet), which makes CCSD(T) less sure. In ωB97M-V, HfMe⁺ is a mixture of spins (⟨S²⟩ is 0.33, against 0.00 for a pure singlet), and no energy is corrected for that.", "ωB97M-V": 11.55, "PBE0-D3(BJ)": 11.54, "r²SCAN-D4": 11.62, "B2GP-PLYP-D3(BJ)": 11.59, "CCSD(T)": 11.6}, {"member": "e⁻ + HfEtCl → HfEt⁺ (rearranged) + Cl + 2 e⁻ (X = Et)", "note": "HfEt⁺ has 1 new Hf–C contact at a bonding distance (2.59 Å) and 1 new Hf–H contact at a bonding distance (2.33 Å). So this value isn't comparable with an intact ion's. In ωB97M-V, HfEt⁺ is a mixture of spins (⟨S²⟩ is 0.35, against 0.00 for a pure singlet), and no energy is corrected for that.", "ωB97M-V": 11.53, "PBE0-D3(BJ)": 11.39, "r²SCAN-D4": 11.52, "B2GP-PLYP-D3(BJ)": 11.56, "CCSD(T)": 11.68}, {"member": "e⁻ + HfFCl → HfF⁺ + Cl + 2 e⁻ (X = F)", "note": "In the reference determinant of CCSD(T), HfFCl is a mixture of spins (⟨S²⟩ is 0.48, against 0.00 for a pure singlet), which makes CCSD(T) less sure. In ωB97M-V, HfF⁺ is a mixture of spins (⟨S²⟩ is 0.38, against 0.00 for a pure singlet), and no energy is corrected for that.", "ωB97M-V": 12.17, "PBE0-D3(BJ)": 12.16, "r²SCAN-D4": 12.22, "B2GP-PLYP-D3(BJ)": 12.21, "CCSD(T)": 12.19}, {"member": "e⁻ + HfCl2 → HfCl⁺ + Cl + 2 e⁻ (X = Cl)", "note": "In the reference determinant of CCSD(T), HfCl2 is a mixture of spins (⟨S²⟩ is 0.51, against 0.00 for a pure singlet), which makes CCSD(T) and B2GP-PLYP-D3(BJ) less sure. In ωB97M-V, HfCl⁺ is a mixture of spins (⟨S²⟩ is 0.39, against 0.00 for a pure singlet), and no energy is corrected for that.", "ωB97M-V": 12.24, "PBE0-D3(BJ)": 12.17, "r²SCAN-D4": 12.23, "B2GP-PLYP-D3(BJ)": 12.21, "CCSD(T)": 12.23}, {"member": "e⁻ + HfClBr → HfBr⁺ + Cl + 2 e⁻ (X = Br)", "note": "In ωB97M-V, HfClBr is a mixture of spins (⟨S²⟩ is 0.17, against 0.00 for a pure singlet), and no energy is corrected for that. In ωB97M-V, HfBr⁺ is a mixture of spins (⟨S²⟩ is 0.40, against 0.00 for a pure singlet), and no energy is corrected for that.", "ωB97M-V": 12.23, "PBE0-D3(BJ)": 12.13, "r²SCAN-D4": 12.19, "B2GP-PLYP-D3(BJ)": 12.17, "CCSD(T)": 12.2}, {"member": "e⁻ + HfCl(NH2) → Hf(NH2)⁺ + Cl + 2 e⁻ (X = NH2, amido)", "note": "In ωB97M-V, Hf(NH2)⁺ is a mixture of spins (⟨S²⟩ is 0.18, against 0.00 for a pure singlet), and no energy is corrected for that.", "ωB97M-V": 11.46, "PBE0-D3(BJ)": 11.45, "r²SCAN-D4": 11.52, "B2GP-PLYP-D3(BJ)": 11.52, "CCSD(T)": 11.55}, {"member": "e⁻ + HfCl(NMe2) → Hf(NMe2)⁺ + Cl + 2 e⁻ (X = NMe2, dimethylamido)", "note": "In the reference determinant of CCSD(T), Hf(NMe2)⁺ is a mixture of spins (⟨S²⟩ is 0.42, against 0.00 for a pure singlet), which makes CCSD(T) less sure.", "ωB97M-V": 11.13, "PBE0-D3(BJ)": 11.07, "r²SCAN-D4": 11.22, "B2GP-PLYP-D3(BJ)": 11.1, "CCSD(T)": 11.2}, {"member": "e⁻ + HfCl(OH) → Hf(OH)⁺ + Cl + 2 e⁻ (X = OH, hydroxo)", "note": "In ωB97M-V, Hf(OH)⁺ is a mixture of spins (⟨S²⟩ is 0.22, against 0.00 for a pure singlet), and no energy is corrected for that.", "ωB97M-V": 11.62, "PBE0-D3(BJ)": 11.51, "r²SCAN-D4": 11.65, "B2GP-PLYP-D3(BJ)": 11.68, "CCSD(T)": 11.69}, {"member": "e⁻ + HfCl(OMe) → Hf(OMe)⁺ + Cl + 2 e⁻ (X = OMe, methoxo)", "note": "In the reference determinant of CCSD(T), Hf(OMe)⁺ is a mixture of spins (⟨S²⟩ is 0.44, against 0.00 for a pure singlet), which makes CCSD(T) less sure.", "ωB97M-V": 11.35, "PBE0-D3(BJ)": 11.25, "r²SCAN-D4": 11.37, "B2GP-PLYP-D3(BJ)": 11.32, "CCSD(T)": 11.38}, {"member": "e⁻ + HfCl(OEt) → Hf(OEt)⁺ + Cl + 2 e⁻ (X = OEt, ethoxo)", "note": "In the reference determinant of CCSD(T), Hf(OEt)⁺ is a mixture of spins (⟨S²⟩ is 0.42, against 0.00 for a pure singlet), which makes CCSD(T) less sure.", "ωB97M-V": 11.27, "PBE0-D3(BJ)": 11.17, "r²SCAN-D4": 11.29, "B2GP-PLYP-D3(BJ)": 11.22, "CCSD(T)": 11.3}], "agreement": {"margin": 0.05, "all methods": {"on_each_member's_sign": {"agree": 12, "disagree": 0}, "on_each_pair's_order": {"agree": 56, "disagree": 2, "too_close_to_tell": 8}}, "PBE0-D3(BJ) against ωB97M-V": {"on_each_member's_sign": {"agree": 12, "disagree": 0}, "on_each_pair's_order": {"agree": 58, "disagree": 1, "too_close_to_tell": 7}, "mean_difference": -0.0658, "mean_absolute_difference_as_percent_of_the_mean_size": 0.6, "mean_absolute_difference_in_changes_between_members_as_percent_of_their_mean_size": 13.8}, "r²SCAN-D4 against ωB97M-V": {"on_each_member's_sign": {"agree": 12, "disagree": 0}, "on_each_pair's_order": {"agree": 58, "disagree": 0, "too_close_to_tell": 8}, "mean_difference": 0.0342, "mean_absolute_difference_as_percent_of_the_mean_size": 0.4, "mean_absolute_difference_in_changes_between_members_as_percent_of_their_mean_size": 12.6}, "B2GP-PLYP-D3(BJ) against ωB97M-V": {"on_each_member's_sign": {"agree": 12, "disagree": 0}, "on_each_pair's_order": {"agree": 59, "disagree": 0, "too_close_to_tell": 7}, "mean_difference": -0.000833, "mean_absolute_difference_as_percent_of_the_mean_size": 0.3, "mean_absolute_difference_in_changes_between_members_as_percent_of_their_mean_size": 11.3}, "CCSD(T) against ωB97M-V": {"on_each_member's_sign": {"agree": 12, "disagree": 0}, "on_each_pair's_order": {"agree": 58, "disagree": 0, "too_close_to_tell": 8}, "mean_difference": 0.04, "mean_absolute_difference_as_percent_of_the_mean_size": 0.4, "mean_absolute_difference_in_changes_between_members_as_percent_of_their_mean_size": 12.7}}}, {"quantity": "the threshold at 0 K of dissociative attachment, with the electron on what remains, in eV", "methods_and_checks": ["A threshold is the least energy that an electron has to bring for the parts at rest, with no barrier or resonance calculated, and a negative one means that the step gives out energy. Single points in PySCF, in a triple-zeta basis with diffuse functions (quadruple zeta for CCSD(T)), on ωB97X-D3(BJ) structures, with a shared spin–orbit shift and, unless the value is vertical, zero-point energy. A member may never have been made. Each ion has the lowest form that any start reached. Other isomers weren't searched for, and may lie lower. Thresholds of attachment aren't checked against measurements."], "members": [{"member": "e⁻ + HfCpCl → HfCp⁻ + Cl (X = Cp)", "note": "The methods disagree on the spin of HfCpCl: the triplet is lower in r²SCAN-D4, by up to 0.03 eV. The relaxed HfCpCl is taken as the singlet in every method. In ωB97M-V, HfCpCl is a mixture of spins (⟨S²⟩ is 0.45, against 0.00 for a pure singlet), and no energy is corrected for that. Its own record has more doubts.", "ωB97M-V": 5.28, "PBE0-D3(BJ)": 4.98, "r²SCAN-D4": 5.04, "B2GP-PLYP-D3(BJ)": 5.23, "CCSD(T)": 4.93}, {"member": "e⁻ + HfHCl → HfH⁻ + Cl (X = H)", "note": "In ωB97M-V, HfHCl is a mixture of spins (⟨S²⟩ is 0.26, against 0.00 for a pure singlet), and no energy is corrected for that.", "ωB97M-V": 4.98, "PBE0-D3(BJ)": 4.8, "r²SCAN-D4": 4.81, "B2GP-PLYP-D3(BJ)": 4.98, "CCSD(T)": 4.82}, {"member": "e⁻ + HfMeCl → HfMe⁻ + Cl (X = Me)", "note": "In the reference determinant of CCSD(T), HfMeCl is a mixture of spins (⟨S²⟩ is 0.49, against 0.00 for a pure singlet), which makes CCSD(T) less sure.", "ωB97M-V": 5.2, "PBE0-D3(BJ)": 4.99, "r²SCAN-D4": 5.02, "B2GP-PLYP-D3(BJ)": 5.18, "CCSD(T)": 5.02}, {"member": "e⁻ + HfEtCl → HfEt⁻ + Cl (X = Et)", "ωB97M-V": 5.31, "PBE0-D3(BJ)": 5.01, "r²SCAN-D4": 5.09, "B2GP-PLYP-D3(BJ)": 5.3, "CCSD(T)": 5.19}, {"member": "e⁻ + HfFCl → HfF⁻ + Cl (X = F)", "note": "In the reference determinant of CCSD(T), HfFCl is a mixture of spins (⟨S²⟩ is 0.48, against 0.00 for a pure singlet), which makes CCSD(T) less sure.", "ωB97M-V": 5.03, "PBE0-D3(BJ)": 4.83, "r²SCAN-D4": 4.91, "B2GP-PLYP-D3(BJ)": 5.02, "CCSD(T)": 4.86}, {"member": "e⁻ + HfCl2 → HfCl⁻ + Cl (X = Cl)", "note": "In the reference determinant of CCSD(T), HfCl2 is a mixture of spins (⟨S²⟩ is 0.51, against 0.00 for a pure singlet), which makes CCSD(T) and B2GP-PLYP-D3(BJ) less sure.", "ωB97M-V": 4.93, "PBE0-D3(BJ)": 4.74, "r²SCAN-D4": 4.8, "B2GP-PLYP-D3(BJ)": 4.88, "CCSD(T)": 4.78}, {"member": "e⁻ + HfClBr → HfBr⁻ + Cl (X = Br)", "note": "In ωB97M-V, HfClBr is a mixture of spins (⟨S²⟩ is 0.17, against 0.00 for a pure singlet), and no energy is corrected for that.", "ωB97M-V": 4.75, "PBE0-D3(BJ)": 4.58, "r²SCAN-D4": 4.65, "B2GP-PLYP-D3(BJ)": 4.71, "CCSD(T)": 4.61}, {"member": "e⁻ + HfCl(OH) → Hf(OH)⁻ + Cl (X = OH, hydroxo)", "note": "In ωB97M-V, Hf(OH)⁻ slid away from the electronic state that it started in.", "ωB97M-V": 5.36, "PBE0-D3(BJ)": 5.0, "r²SCAN-D4": 5.08, "B2GP-PLYP-D3(BJ)": 5.36, "CCSD(T)": 5.24}], "agreement": {"margin": 0.05, "all methods": {"on_each_member's_sign": {"agree": 8, "disagree": 0}, "on_each_pair's_order": {"agree": 20, "disagree": 1, "too_close_to_tell": 7}}, "PBE0-D3(BJ) against ωB97M-V": {"on_each_member's_sign": {"agree": 8, "disagree": 0}, "on_each_pair's_order": {"agree": 20, "disagree": 0, "too_close_to_tell": 8}, "mean_difference": -0.239, "mean_absolute_difference_as_percent_of_the_mean_size": 4.7, "mean_absolute_difference_in_changes_between_members_as_percent_of_their_mean_size": 31.4}, "r²SCAN-D4 against ωB97M-V": {"on_each_member's_sign": {"agree": 8, "disagree": 0}, "on_each_pair's_order": {"agree": 22, "disagree": 0, "too_close_to_tell": 6}, "mean_difference": -0.18, "mean_absolute_difference_as_percent_of_the_mean_size": 3.5, "mean_absolute_difference_in_changes_between_members_as_percent_of_their_mean_size": 29.6}, "B2GP-PLYP-D3(BJ) against ωB97M-V": {"on_each_member's_sign": {"agree": 8, "disagree": 0}, "on_each_pair's_order": {"agree": 23, "disagree": 0, "too_close_to_tell": 5}, "mean_difference": -0.0225, "mean_absolute_difference_as_percent_of_the_mean_size": 0.4, "mean_absolute_difference_in_changes_between_members_as_percent_of_their_mean_size": 9.7}, "CCSD(T) against ωB97M-V": {"on_each_member's_sign": {"agree": 8, "disagree": 0}, "on_each_pair's_order": {"agree": 23, "disagree": 1, "too_close_to_tell": 4}, "mean_difference": -0.174, "mean_absolute_difference_as_percent_of_the_mean_size": 3.4, "mean_absolute_difference_in_changes_between_members_as_percent_of_their_mean_size": 27.8}}}]}